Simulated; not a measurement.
{"formula": "BiCuNiO4", "space_group": "Imma", "property": "Bader charges", "method": {"name": "r²SCAN+U (U = 3 eV on Cu and 2.4 eV on Ni), with Bader's analysis of the density", "program": "our DFT code", "known_error": "In our tests on over 100 crystals, our DFT code's and VASP's mean charges of an element differed by 0.01 e in the median, and by about 0.3 e at most, in perchlorates, where our DFT code's match a calculation with all the electrons."}, "notes": ["A Bader charge is not an oxidation state: in a salt it's usually smaller, and in an alloy it also counts how the atoms share the space.", "Our own script averages the atoms' charges, and gives any maximum of the density on a bond between two like atoms of a non-metal or metalloid to those atoms.", "Electrons between the atoms, as in an electride, count as an atom's unless the density has a maximum there.", "The values leave out spin–orbit coupling.", "The remaining notes are on the crystal's structure and ground state.", "r²SCAN+U can choose the wrong magnetic order, or give one to a crystal that really has none."], "caution": "The crystal's structure or ground state is in some doubt; see the notes after the results.", "values": {"mean_charges_e": {"Bi": 2.41, "Cu": 0.83, "Ni": 1.31, "O": -1.14}, "mean_basin_volumes_Å3": {"Bi": 13.3, "Cu": 13.5, "Ni": 8.9, "O": 12.6}}, "structure": {"cell": {"a": 6.06, "b": 6.543, "c": 8.68}, "sites": [["Bi", "4a", 0, 0, 0], ["Cu", "4e", 0, 0.25, 0.6462], ["Ni", "4c", 0.25, 0.25, 0.25], ["O", "8h", 0, 0.0291, 0.2408], ["O", "8i", 0.2385, 0.25, 0.0077]], "relaxed_in": "r²SCAN+U (U = 3 eV on Cu and 2.4 eV on Ni)", "starting_structure": "a calculated one from the Alexandria database"}, "ground_state": {"method": "r²SCAN+U", "program": "our DFT code", "energy_above_hull_meV_per_atom": 137, "magnetic_order": "antiferromagnetic"}, "notes_on_the_results": {"notes": ["The remaining notes are on the crystal's structure and ground state.", "The crystal comes out as a metal with its U, which suits insulators: a U favours moments, and an order of charges or orbitals that would open a gap can be missed.", "Spin–orbit coupling takes the ground state's density of states at the Fermi level from 0.08 to 0.03 per eV per atom."]}, "run_times": {"this_property": ["Our DFT code, r²SCAN+U single point with Bader charges (28 atoms, 256 k-points, spin-polarised): 1.7 min on 16 vCPUs (AMD EPYC)."]}}